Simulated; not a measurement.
{"formula": "Cs2LiNiI6", "space_group": "P-3m1", "property": "band gap", "method": {"name": "HSE06, without phonons or spin–orbit coupling", "program": "dft", "known_error": "In our tests HSE06 left no gap in two magnets that are measured to have one of about 1 eV or more."}, "notes": ["The calculation keeps the crystal's symmetry, so it could miss a gap that needs orbitals or charges to order, or atoms to pair.", "The remaining notes are on the crystal's structure and ground state.", "r²SCAN+U+rVV10 can choose the wrong magnetic order, or give one to a crystal that really has none."], "caution": "Some of these results are doubtful; see the notes after them.", "values": {"band_gap_eV": 0.0, "sizes_of_the_largest_moments_within_atomic_spheres_μB": {"Ni": 1.45}}, "structure": {"cell": {"a": 7.876, "c": 6.909}, "sites": [["Cs", "2d", "1/3", "2/3", 0.2495], ["Li", "1a", 0, 0, 0], ["Ni", "1b", 0, 0, 0.5], ["I", "6i", 0.1643, 0.8357, 0.7318]], "relaxed_in": "r²SCAN+U+rVV10 (U = 2.4 eV on Ni)", "starting_structure": "a calculated one from the Alexandria database"}, "ground_state": {"method": "r²SCAN+U+rVV10", "program": "dft", "energy_above_hull_meV_per_atom": 50, "band_gap_eV": 0.0, "band_gap_with_spin_orbit_eV": 0.0, "magnetic_order": "antiferromagnetic", "kind_of_order_is_decided_in_this_method": false}, "notes_on_the_results": {"notes": ["Those differ slightly, which adds to the error of any difference between the runs, and can by itself fail a check.", "The remaining notes are on the crystal's structure and ground state.", "The magnetic order is undecided, since the lowest states are too close to rank with confidence.", "The crystal comes out as a metal with its U, which suits insulators: a U favours moments, and an order of charges or orbitals that would open a gap can be missed.", "Spin–orbit coupling takes the ground state's density of states at the Fermi level from 0.36 to 0.62 per eV per atom. So large a change may come from a sharp peak, and is then unreliable."]}, "run_times": {"this_property": ["HSE06 single point with band energies, 2 runs (20 atoms, 36 k-points, bands at 7 k-points, spin-polarised): 2.7 to 3.3 min each on 32 vCPUs (Intel Xeon).", "PBEsol+U single point, 4 runs (20 atoms, 9 k-points, spin-polarised): 18 to 30 s each on 4 vCPUs (Intel Xeon), summing to 89 s.", "PBEsol+U search for the lowest filling of the orbitals (20 atoms, 9 k-points, spin-polarised, light settings): 19 s on 4 vCPUs (Intel Xeon).", "PBEsol+U single point, 2 runs (20 atoms, 9 k-points, spin-polarised): 40 to 43 s each on 4 vCPUs (Intel Xeon).", "Together these used 3.4 vCPU-hours."]}}